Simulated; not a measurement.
{"series": "Guests in place of Si at 0.0 and 5.4 Å in C49-TiSi₂(021)", "what_changes": "the guest", "about": "These values are gathered from the members' own records, and the series may have further members that aren't given here. A pair of members is compared in the methods that have both. The methods disagree on it if two put it in opposite orders, each by more than any stated margin, and it's otherwise too close to tell if one is within that margin. Signs are counted likewise. A percentage is null where the mean size is within the margin. Agreement between methods doesn't show that they're right.", "quantities": [{"quantity": "the formation energy at the inner site, in eV", "methods_and_checks": ["Plane-wave PAW DFT in VASP 6.6.1, with its usual datasets at 450 eV. rev-vdW-DF2 made the structures, from the proposals of the learned potential PET-MAD. RPBE, BEEF-vdW and r²SCAN+rVV10 are single points on those, with all lengths scaled to each one's own lattice. The face is an ideal one, in a small cell with no other defect, and energies are electronic unless they say otherwise. The outer site is that element's outermost, and the inner one the deepest that was calculated on the same sublattice, each with its depth under the face's outermost atoms. B, C, N, O, P, S, the halogens, Ga, As, In and Sb are counted from their hydrides less H2, H from H2, Mn from its free atom, and the rest from their solids. Our check against measurements, mostly quoted ones, had only lone atoms in pure metals, with no halogen and only two on a lattice site. It added the interstitials' zero-point energies. For the deepest H's energy against the enthalpy of solution in the bulk, in 14 cases (H), rev-vdW-DF2 was off by a mean 0.11 eV (24% of their mean size), and by 21% in the changes between them, which met our mark. The first figure is 42% in RPBE, 52% in BEEF-vdW and 23% in r²SCAN+rVV10. For the face's state against the deepest, beside the enthalpy of segregation, in 15 cases (C, S, Si and H), rev-vdW-DF2 was off by a mean 0.29 eV (23% of their mean size), and by 56% in the changes between them, which missed our mark. The first figure is 25% in RPBE, 25% in BEEF-vdW and 30% in r²SCAN+rVV10. Those on a lattice site were off by 0.70 eV (50%) and 0.75 eV (79%), against measurements that we had marked beforehand as weak."], "members": [{"member": "H", "note": "At 0.0 Å the guest lies 1.7 Å off the site, at the side of the vacancy, whose own cost these energies include. At 5.4 Å the guest lies 1.2 Å off the site, at the side of the vacancy, whose own cost these energies include.", "rev-vdW-DF2": 1.47, "RPBE": 1.5, "BEEF-vdW": 1.65, "r²SCAN+rVV10": 1.42}, {"member": "B"}, {"member": "C", "rev-vdW-DF2": 2.89, "RPBE": 3.28, "BEEF-vdW": 3.02, "r²SCAN+rVV10": 3.07}, {"member": "N", "note": "At 0.0 Å the guest lies 2.0 Å off the site, beside or over the vacancy, rather than in it. At 5.4 Å the guest lies 1.9 Å off the site, beside or over the vacancy, rather than in it.", "rev-vdW-DF2": 2.26, "RPBE": 2.65, "BEEF-vdW": 2.54, "r²SCAN+rVV10": 2.39}, {"member": "O", "note": "At 0.0 Å the guest lies 2.1 Å off the site, beside or over the vacancy, rather than in it.", "rev-vdW-DF2": 1.51, "RPBE": 1.9, "BEEF-vdW": 1.72, "r²SCAN+rVV10": 1.57}, {"member": "F", "note": "At 0.0 Å the guest lies 1.6 Å off the site, beside or over the vacancy, rather than in it.", "rev-vdW-DF2": 1.67, "RPBE": 1.97, "BEEF-vdW": 1.8, "r²SCAN+rVV10": 1.62}, {"member": "Mg", "note": "The state at 0.0 Å isn't the lowest that was found. A structure with the guest over 2.4 Å from the site lies 0.14 eV lower, in rev-vdW-DF2 on the structures' mesh, and such structures weren't sought for themselves.", "rev-vdW-DF2": 1.28, "RPBE": 1.27, "BEEF-vdW": 1.3, "r²SCAN+rVV10": 1.26}, {"member": "Al", "note": "The state at 0.0 Å isn't the lowest that was found. A structure with the guest over 2.4 Å from the site lies 0.18 eV lower, in rev-vdW-DF2 on the structures' mesh, and such structures weren't sought for themselves.", "r²SCAN+rVV10": 0.3}, {"member": "P", "RPBE": -0.1}, {"member": "S"}, {"member": "Cl", "note": "At 0.0 Å the guest lies 1.7 Å off the site, beside or over the vacancy, rather than in it.", "rev-vdW-DF2": 2.55, "RPBE": 3.21, "BEEF-vdW": 2.94, "r²SCAN+rVV10": 2.83}, {"member": "Sc", "rev-vdW-DF2": 1.03, "RPBE": 1.13, "BEEF-vdW": 1.09, "r²SCAN+rVV10": 1.1}, {"member": "Ti", "note": "The state at 0.0 Å isn't the lowest that was found. A structure with the guest over 2.4 Å from the site lies 0.28 eV lower, in rev-vdW-DF2 on the structures' mesh, and such structures weren't sought for themselves.", "rev-vdW-DF2": 0.6, "BEEF-vdW": 0.6}, {"member": "Ni", "note": "At 0.0 Å the guest lies 0.9 Å off the site, beside or over the vacancy, rather than in it. The state at 5.4 Å wasn't fully relaxed, and has a force of 0.04 eV/Å."}, {"member": "Zn", "note": "The state at 0.0 Å isn't the lowest that was found. A structure with the guest over 2.4 Å from the site lies 0.27 eV lower, in rev-vdW-DF2 on the structures' mesh, and such structures weren't sought for themselves.", "RPBE": 0.6}, {"member": "Ge"}, {"member": "As", "RPBE": -0.02}, {"member": "Br", "note": "At 0.0 Å the guest lies 1.8 Å off the site, beside or over the vacancy, rather than in it.", "rev-vdW-DF2": 2.74, "RPBE": 3.45, "BEEF-vdW": 3.21, "r²SCAN+rVV10": 3.08}, {"member": "Nb", "note": "The state at 0.0 Å isn't the lowest that was found. A structure with the guest over 2.4 Å from the site lies 0.26 eV lower, in rev-vdW-DF2 on the structures' mesh, and such structures weren't sought for themselves.", "rev-vdW-DF2": 1.27, "RPBE": 1.18, "BEEF-vdW": 1.24, "r²SCAN+rVV10": 1.21}, {"member": "Mo", "note": "The state at 0.0 Å isn't the lowest that was found. A structure with the guest over 2.4 Å from the site lies 0.47 eV lower, in rev-vdW-DF2 on the structures' mesh, and such structures weren't sought for themselves.", "rev-vdW-DF2": 1.52, "RPBE": 1.41, "BEEF-vdW": 1.46, "r²SCAN+rVV10": 1.49}, {"member": "Ru", "note": "At 0.0 Å the guest lies 0.9 Å off the site, beside or over the vacancy, rather than in it.", "rev-vdW-DF2": 1.26, "RPBE": 1.1, "BEEF-vdW": 1.16, "r²SCAN+rVV10": 1.17}, {"member": "Rh", "note": "At 0.0 Å the guest lies 0.9 Å off the site, beside or over the vacancy, rather than in it. The state at 0.0 Å wasn't fully relaxed, and has a force of 0.07 eV/Å.", "rev-vdW-DF2": 0.7}, {"member": "Pd", "note": "The state at 0.0 Å isn't the lowest that was found. A structure with the guest over 2.4 Å from the site lies 0.06 eV lower, in rev-vdW-DF2 on the structures' mesh, and such structures weren't sought for themselves.", "r²SCAN+rVV10": 0.6}, {"member": "Ag", "rev-vdW-DF2": 1.65, "RPBE": 1.68, "BEEF-vdW": 1.87, "r²SCAN+rVV10": 1.74}, {"member": "Sn", "rev-vdW-DF2": 1.49, "RPBE": 1.64, "BEEF-vdW": 1.72, "r²SCAN+rVV10": 1.59}, {"member": "I", "note": "At 0.0 Å the guest lies 1.9 Å off the site, beside or over the vacancy, rather than in it.", "rev-vdW-DF2": 3.22, "RPBE": 3.98, "BEEF-vdW": 3.72, "r²SCAN+rVV10": 3.68}, {"member": "Hf", "note": "The state at 0.0 Å isn't the lowest that was found. A structure with the guest over 2.4 Å from the site lies 0.11 eV lower, in rev-vdW-DF2 on the structures' mesh, and such structures weren't sought for themselves.", "rev-vdW-DF2": 1.28, "RPBE": 1.29, "BEEF-vdW": 1.34, "r²SCAN+rVV10": 1.28}, {"member": "Ta", "note": "The state at 0.0 Å isn't the lowest that was found. A structure with the guest over 2.4 Å from the site lies 0.26 eV lower, in rev-vdW-DF2 on the structures' mesh, and such structures weren't sought for themselves.", "rev-vdW-DF2": 1.45, "RPBE": 1.37, "BEEF-vdW": 1.44, "r²SCAN+rVV10": 1.4}, {"member": "W", "note": "The state at 0.0 Å isn't the lowest that was found. A structure with the guest over 2.4 Å from the site lies 0.43 eV lower, in rev-vdW-DF2 on the structures' mesh, and such structures weren't sought for themselves.", "rev-vdW-DF2": 1.93, "RPBE": 1.84, "BEEF-vdW": 1.91, "r²SCAN+rVV10": 1.94}, {"member": "Ir"}, {"member": "Pt", "rev-vdW-DF2": 0.4}]}, {"quantity": "the energy at the outer site over that at the inner, in eV", "methods_and_checks": ["Plane-wave PAW DFT in VASP 6.6.1, with its usual datasets at 450 eV. rev-vdW-DF2 made the structures, from the proposals of the learned potential PET-MAD. RPBE, BEEF-vdW and r²SCAN+rVV10 are single points on those, with all lengths scaled to each one's own lattice. The face is an ideal one, in a small cell with no other defect, and energies are electronic unless they say otherwise. The outer site is that element's outermost, and the inner one the deepest that was calculated on the same sublattice, each with its depth under the face's outermost atoms. B, C, N, O, P, S, the halogens, Ga, As, In and Sb are counted from their hydrides less H2, H from H2, Mn from its free atom, and the rest from their solids. Our check against measurements, mostly quoted ones, had only lone atoms in pure metals, with no halogen and only two on a lattice site. It added the interstitials' zero-point energies. For the deepest H's energy against the enthalpy of solution in the bulk, in 14 cases (H), rev-vdW-DF2 was off by a mean 0.11 eV (24% of their mean size), and by 21% in the changes between them, which met our mark. The first figure is 42% in RPBE, 52% in BEEF-vdW and 23% in r²SCAN+rVV10. For the face's state against the deepest, beside the enthalpy of segregation, in 15 cases (C, S, Si and H), rev-vdW-DF2 was off by a mean 0.29 eV (23% of their mean size), and by 56% in the changes between them, which missed our mark. The first figure is 25% in RPBE, 25% in BEEF-vdW and 30% in r²SCAN+rVV10. Those on a lattice site were off by 0.70 eV (50%) and 0.75 eV (79%), against measurements that we had marked beforehand as weak."], "members": [{"member": "H", "note": "At 0.0 Å the guest lies 1.7 Å off the site, at the side of the vacancy, whose own cost these energies include. At 5.4 Å the guest lies 1.2 Å off the site, at the side of the vacancy, whose own cost these energies include.", "rev-vdW-DF2": -1.41, "RPBE": -1.4, "BEEF-vdW": -1.56, "r²SCAN+rVV10": -1.5}, {"member": "B", "r²SCAN+rVV10": 0.58}, {"member": "C", "rev-vdW-DF2": -0.79, "BEEF-vdW": -0.91, "r²SCAN+rVV10": -0.86}, {"member": "N", "note": "At 0.0 Å the guest lies 2.0 Å off the site, beside or over the vacancy, rather than in it. At 5.4 Å the guest lies 1.9 Å off the site, beside or over the vacancy, rather than in it.", "rev-vdW-DF2": -2.15, "RPBE": -2.2, "BEEF-vdW": -2.28, "r²SCAN+rVV10": -2.29}, {"member": "O", "note": "At 0.0 Å the guest lies 2.1 Å off the site, beside or over the vacancy, rather than in it.", "rev-vdW-DF2": -2.65, "RPBE": -2.75, "BEEF-vdW": -2.82, "r²SCAN+rVV10": -2.81}, {"member": "F", "note": "At 0.0 Å the guest lies 1.6 Å off the site, beside or over the vacancy, rather than in it.", "rev-vdW-DF2": -2.94, "RPBE": -3.02, "BEEF-vdW": -3.11, "r²SCAN+rVV10": -3.11}, {"member": "Mg", "note": "The state at 0.0 Å isn't the lowest that was found. A structure with the guest over 2.4 Å from the site lies 0.14 eV lower, in rev-vdW-DF2 on the structures' mesh, and such structures weren't sought for themselves.", "rev-vdW-DF2": -1.23, "RPBE": -1.11, "BEEF-vdW": -1.2, "r²SCAN+rVV10": -1.17}, {"member": "Al", "note": "The state at 0.0 Å isn't the lowest that was found. A structure with the guest over 2.4 Å from the site lies 0.18 eV lower, in rev-vdW-DF2 on the structures' mesh, and such structures weren't sought for themselves.", "rev-vdW-DF2": -0.09, "RPBE": 0.02, "BEEF-vdW": -0.01, "r²SCAN+rVV10": 0.03}, {"member": "P", "rev-vdW-DF2": -0.75, "RPBE": -0.86, "BEEF-vdW": -0.87, "r²SCAN+rVV10": -0.88}, {"member": "S", "rev-vdW-DF2": -1.88, "RPBE": -2.03, "BEEF-vdW": -2.08, "r²SCAN+rVV10": -2.08}, {"member": "Cl", "note": "At 0.0 Å the guest lies 1.7 Å off the site, beside or over the vacancy, rather than in it.", "rev-vdW-DF2": -4.04, "RPBE": -4.3, "BEEF-vdW": -4.35, "r²SCAN+rVV10": -4.45}, {"member": "Sc", "rev-vdW-DF2": -1.16, "RPBE": -1.22, "BEEF-vdW": -1.25, "r²SCAN+rVV10": -1.28}, {"member": "Ti", "note": "The state at 0.0 Å isn't the lowest that was found. A structure with the guest over 2.4 Å from the site lies 0.28 eV lower, in rev-vdW-DF2 on the structures' mesh, and such structures weren't sought for themselves.", "rev-vdW-DF2": 0.18, "RPBE": 0.15, "BEEF-vdW": 0.11, "r²SCAN+rVV10": 0.25}, {"member": "Ni", "note": "At 0.0 Å the guest lies 0.9 Å off the site, beside or over the vacancy, rather than in it. The state at 5.4 Å wasn't fully relaxed, and has a force of 0.04 eV/Å.", "rev-vdW-DF2": 0.05, "RPBE": -0.05, "BEEF-vdW": -0.09, "r²SCAN+rVV10": 0.12}, {"member": "Zn", "note": "The state at 0.0 Å isn't the lowest that was found. A structure with the guest over 2.4 Å from the site lies 0.27 eV lower, in rev-vdW-DF2 on the structures' mesh, and such structures weren't sought for themselves.", "rev-vdW-DF2": -0.25, "BEEF-vdW": -0.45, "r²SCAN+rVV10": -0.04}, {"member": "Ge", "RPBE": -0.6, "BEEF-vdW": -0.69}, {"member": "As", "rev-vdW-DF2": -1.24, "RPBE": -1.35, "BEEF-vdW": -1.4, "r²SCAN+rVV10": -1.36}, {"member": "Br", "note": "At 0.0 Å the guest lies 1.8 Å off the site, beside or over the vacancy, rather than in it.", "rev-vdW-DF2": -4.4, "RPBE": -4.69, "BEEF-vdW": -4.77, "r²SCAN+rVV10": -4.86}, {"member": "Nb", "note": "The state at 0.0 Å isn't the lowest that was found. A structure with the guest over 2.4 Å from the site lies 0.26 eV lower, in rev-vdW-DF2 on the structures' mesh, and such structures weren't sought for themselves.", "rev-vdW-DF2": 0.21, "BEEF-vdW": 0.1, "r²SCAN+rVV10": 0.21}, {"member": "Mo", "note": "The state at 0.0 Å isn't the lowest that was found. A structure with the guest over 2.4 Å from the site lies 0.47 eV lower, in rev-vdW-DF2 on the structures' mesh, and such structures weren't sought for themselves.", "rev-vdW-DF2": 0.5, "RPBE": 0.44, "BEEF-vdW": 0.37}, {"member": "Ru", "note": "At 0.0 Å the guest lies 0.9 Å off the site, beside or over the vacancy, rather than in it.", "rev-vdW-DF2": 0.0, "RPBE": -0.14, "BEEF-vdW": -0.18, "r²SCAN+rVV10": 0.04}, {"member": "Rh", "note": "At 0.0 Å the guest lies 0.9 Å off the site, beside or over the vacancy, rather than in it. The state at 0.0 Å wasn't fully relaxed, and has a force of 0.07 eV/Å.", "BEEF-vdW": -0.6, "r²SCAN+rVV10": -0.4}, {"member": "Pd", "note": "The state at 0.0 Å isn't the lowest that was found. A structure with the guest over 2.4 Å from the site lies 0.06 eV lower, in rev-vdW-DF2 on the structures' mesh, and such structures weren't sought for themselves.", "BEEF-vdW": -0.94}, {"member": "Ag", "rev-vdW-DF2": -1.14, "RPBE": -1.37, "BEEF-vdW": -1.53, "r²SCAN+rVV10": -1.16}, {"member": "Sn", "rev-vdW-DF2": -1.79, "RPBE": -1.87, "BEEF-vdW": -2.02, "r²SCAN+rVV10": -1.84}, {"member": "I", "note": "At 0.0 Å the guest lies 1.9 Å off the site, beside or over the vacancy, rather than in it.", "rev-vdW-DF2": -4.98, "RPBE": -5.26, "BEEF-vdW": -5.34, "r²SCAN+rVV10": -5.53}, {"member": "Hf", "note": "The state at 0.0 Å isn't the lowest that was found. A structure with the guest over 2.4 Å from the site lies 0.11 eV lower, in rev-vdW-DF2 on the structures' mesh, and such structures weren't sought for themselves.", "BEEF-vdW": -0.42, "r²SCAN+rVV10": -0.3}, {"member": "Ta", "note": "The state at 0.0 Å isn't the lowest that was found. A structure with the guest over 2.4 Å from the site lies 0.26 eV lower, in rev-vdW-DF2 on the structures' mesh, and such structures weren't sought for themselves.", "BEEF-vdW": 0.42}, {"member": "W", "note": "The state at 0.0 Å isn't the lowest that was found. A structure with the guest over 2.4 Å from the site lies 0.43 eV lower, in rev-vdW-DF2 on the structures' mesh, and such structures weren't sought for themselves.", "rev-vdW-DF2": 0.75, "RPBE": 0.74, "BEEF-vdW": 0.69, "r²SCAN+rVV10": 0.88}, {"member": "Ir", "rev-vdW-DF2": -0.13, "RPBE": -0.29, "r²SCAN+rVV10": -0.13}, {"member": "Pt", "RPBE": -0.58, "BEEF-vdW": -0.71, "r²SCAN+rVV10": -0.43}]}]}